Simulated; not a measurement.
{"formula": "Cs3PO4", "space_group": "Pnma", "property": "elastic stiffness", "method": {"name": "r²SCAN, from the stresses under strains of about 1% with the atoms relaxed, at 0 K", "program": "dft", "known_error": "In our tests of r²SCAN on semiconductors and insulators without moments, the bulk modulus was typically 6% from the measured one (167 crystals), and the shear modulus 4%, mostly too high (57)."}, "notes": ["The constants are the independent ones, in Voigt's notation, with x along a and y in the plane of a and b.", "The first three moduli are a polycrystal's, as Hill's means of Reuss's and Voigt's bounds, and they give the sound speeds and the Debye temperature. The hydrostatic bulk modulus is a single crystal's, in the limit of zero pressure. The minimum conductivity is Cahill's estimate of what vibrations alone would carry in the same solid fully disordered, at high temperature, and isn't the crystal's.", "An elastically stable crystal can still have unstable vibrations.", "The remaining notes are on the crystal's structure and ground state.", "The gap in r²SCAN is typically 20 to 30% too narrow, by our tests."], "structure": {"cell": {"a": 12.239, "b": 8.933, "c": 6.478}, "sites": [["Cs", "4c", 0.0762, 0.25, 0.1404], ["Cs", "8d", 0.1452, 0.0081, 0.6824], ["P", "4c", 0.3877, 0.25, 0.7737], ["O", "4c", 0.2781, 0.25, 0.8956], ["O", "4c", 0.4837, 0.25, 0.9319], ["O", "8d", 0.1053, 0.6069, 0.1382]], "relaxed_in": "r²SCAN", "starting_structure": "a calculated one from the Materials Project"}, "values": {"bulk_modulus_GPa": 31.5, "shear_modulus_GPa": 13.2, "young_modulus_GPa": 34.7, "poisson_ratio": 0.32, "elastically_stable": true, "elastic_constants_GPa": {"C11": 51.2, "C12": 26.4, "C13": 25.3, "C22": 43.9, "C23": 22.9, "C33": 41.4, "C44": 15.2, "C55": 14.4, "C66": 17.4}, "density_g_per_cm3": 4.63, "hydrostatic_bulk_modulus_GPa": 31.2, "bulk_modulus_bounds_GPa": [31.2, 31.7], "shear_modulus_bounds_GPa": [12.9, 13.5], "universal_anisotropy_index": 0.28, "bulk_over_shear_modulus": 2.39, "young_moduli_along_x_y_z_GPa": [30.8, 26.9, 25.7], "linear_compressibilities_along_x_y_z_per_TPa": [6.86, 11.6, 13.6], "longitudinal_sound_speed_km_per_s": 3.26, "transverse_sound_speed_km_per_s": 1.69, "mean_sound_speed_km_per_s": 1.89, "debye_temperature_K": 200, "minimum_lattice_thermal_conductivity_W_per_m_K": 0.47}, "ground_state": {"method": "r²SCAN", "program": "dft", "energy_above_hull_meV_per_atom": 0, "magnetic_order": "none"}, "run_times": {"this_property": ["r²SCAN relaxation in a fixed cell for the elastic constants, 7 runs (32 atoms, 36 k-points): from 15 s (2 steps) to 35 s (5 steps) on 16 vCPUs (AMD EPYC), summing to 3.5 min."]}}